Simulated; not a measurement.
{"material": "Cmcm SrSn(010) on P6₃/mmc Hf(10-10)", "family": "joints between two conductors", "design": {"substrate": "Hf", "film": "SrSn", "fit": 1}, "method": "One abrupt interface between two stoichiometric slabs in vacuum, at 0 K, with the film strained to the substrate. Indices are on the axes of each space group's standard setting. Each crystal was relaxed beforehand in r²SCAN+rVV10 in VASP. The learned potential PET-MAD ranked its faces and endings, and with D3 chose the arrangement, and but for magnetic metals and some other magnets set the film's thinning and inner displacements and each slab's far face, which DFT holds as they are. r²SCAN+rVV10 in our DFT code (PAW, 480 eV, dipole correction) relaxed up to 6 Å on each side of the interface, and the same atoms of each slab alone, for up to three pairs of endings. The values are those of the pair with the highest work of separation less the cost of its two cuts, which is the potential's less what the bare slabs gain in DFT.", "check_against_measurements": {"summary": "The works were compared with published values for 30 pairs. The 6 pairs of solid elements, whose values rest on estimated surface energies, were 0.27 J/m² off (root mean square), but the 24 of a metal on a carbide, nitride or boride, mostly measured as liquid drops and then raised by 28% (the median by which the solid metals' calculated surface energies exceed their liquids' measured surface tensions), were 1.3 J/m² too high on average, and their differences hardly beat predicting none (1.15 against 1.26 J/m²). The work functions of 41 faces, nearly all of elements, were 0.31 eV off, and 0.11 eV too low on average. Works between other compounds, and the distance, are unchecked. About a fifth of the library was added after this comparison: most of its magnets, ordered alloys and semimetals, every crystal of over 24 atoms, and those with Pr, Nd or a noble gas.", "properties": {"work of separation": {"bar": "missed, with an error in a change of 1.18 J/m², against a bar of 0.45 and 1.44 for predicting no change", "least_change_taken_as_resolved": "1.45 J/m²"}, "contact potential": {"bar": "missed, with an error in a change of 0.41 eV, against a bar of 0.30 and 0.82 for predicting no change", "least_change_taken_as_resolved": "0.45 eV"}}}, "warnings": ["Nothing tests how far the two crystals would react in time, or whether this interface could be grown. Other faces, endings or oxygen contents can give very different values."], "substrate": {"formula": "Hf", "space_group": "P6_3/mmc", "lattice_lengths_A": [3.183, 3.183, 5.022], "face": "(10-10)", "cells_in_the_ending": 1, "outer_planes_before_relaxing": "Hf, Hf at 0.9 Å, Hf at 2.8 Å", "bare_work_function_eV": 3.95}, "film": {"formula": "SrSn", "space_group": "Cmcm", "lattice_lengths_A": [5.071, 12.067, 4.5], "face": "(010)", "cells_in_the_ending": 1, "outer_planes_before_relaxing": "Sr, Sn at 0.7 Å, Sn at 2.6 Å", "on_the_relaxed_bare_face": "each element's outermost atom lies at a depth of 0.0 Å for Sr and 0.6 Å for Sn", "note": "The lattice lengths are the unstrained crystal's, and the bare levels the strained film's.", "bare_work_function_eV": 2.08}, "fit": "5 cells of SrSn(010) on 7 of Hf(10-10), with [100] along [0001], in 111.9 Å² and 110 atoms; the film is strained by −1.0% and −1.0% in the plane and +0.6% along its normal", "values": {"work_of_separation_J_per_m2": 1.85, "shortest_distance_across_A": 3.01, "contact_potential_eV": -1.87}, "standard_errors": {}, "definitions": {"work_of_separation_J_per_m2": "The energy to part the interface into two relaxed slabs, with the film still strained.", "shortest_distance_across_A": "The shortest distance between an atom of the substrate and one of the film.", "contact_potential_eV": "The film's work function less the substrate's, on the bare faces that join."}, "search": ["the learned potential PET-MAD, with D3's dispersion, relaxed 32 placings, and has a work of separation of 1.88 J/m² for this one", "Hf ends, before relaxing and in one cell of its face, in Hf, Hf at 0.9 Å, Hf at 2.8 Å", "SrSn ends, before relaxing and in one cell of its face, in Sr, Sn at 0.7 Å, Sn at 2.6 Å"], "other_endings": [], "bonding": "shortest distance across 3.01 Å (Sn–Hf, the film's atom first); contacts within 1.17 times their covalent radii and 0.7 Å of both atoms' shortest: Sn–Hf 6.3 per nm² at 3.01–3.50 Å, Sr–Hf 13.4 per nm² at 3.37–3.88 Å", "structure": {"cell_A": [[0.0, 5.022, 0.0], [-22.279, 0.0, 0.0], [0.0, 0.0, 38.4]], "symbols": "Hf Hf Hf Hf Hf Hf Hf Hf Hf Hf Hf Hf Hf Hf Hf Hf Hf Hf Hf Hf Hf Hf Hf Hf Hf Hf Hf Hf Hf Hf Hf Hf Hf Hf Hf Hf Hf Hf Hf Hf Hf Hf Hf Hf Hf Hf Hf Hf Hf Hf Hf Hf Hf Hf Hf Hf Hf Hf Hf Hf Hf Hf Hf Hf Hf Hf Hf Hf Hf Hf Sr Sn Sn Sr Sr Sn Sn Sr Sr Sn Sn Sr Sr Sn Sn Sr Sr Sn Sn Sr Sr Sn Sn Sr Sr Sn Sn Sr Sr Sn Sn Sr Sr Sn Sn Sr Sr Sn Sn Sr", "substrate_atoms": 70, "positions_from_the_learned_potential_A": [[-15.93, 3.77, 7.47], [-17.52, 1.26, 8.36], [-17.51, 3.77, 10.14], [-19.1, 1.26, 11.09], [-15.91, 3.77, 12.91], [-17.5, 1.26, 13.83], [-17.5, 3.76, 15.67], [-19.11, 1.25, 16.63], [-15.89, 3.76, 18.41], [-17.48, 1.25, 19.28], [-12.75, 3.77, 7.47], [-14.34, 1.26, 8.36], [-14.33, 3.77, 10.14], [-15.92, 1.26, 11.09], [-12.73, 3.77, 12.91], [-14.32, 1.26, 13.83], [-14.31, 3.76, 15.66], [-15.9, 1.25, 16.63], [-12.71, 3.76, 18.37], [-14.34, 1.25, 19.34], [-9.57, 3.77, 7.47], [-11.15, 1.26, 8.36], [-11.15, 3.77, 10.14], [-12.74, 1.26, 11.09], [-9.55, 3.77, 12.91], [-11.14, 1.26, 13.83], [-11.13, 3.76, 15.64], [-12.71, 1.25, 16.63], [-9.54, 3.76, 18.36], [-11.13, 1.25, 19.46], [-6.38, 3.77, 7.47], [-7.97, 1.26, 8.36], [-7.97, 3.77, 10.14], [-9.56, 1.26, 11.09], [-6.37, 3.77, 12.91], [-7.96, 1.26, 13.83], [-7.95, 3.76, 15.66], [-9.56, 1.25, 16.63], [-6.36, 3.76, 18.41], [-7.92, 1.25, 19.34], [-3.2, 3.77, 7.47], [-4.79, 1.26, 8.36], [-4.78, 3.77, 10.14], [-6.37, 1.26, 11.09], [-3.18, 3.77, 12.91], [-4.77, 1.26, 13.83], [-4.77, 3.76, 15.67], [-6.37, 1.25, 16.63], [-3.16, 3.76, 18.39], [-4.78, 1.25, 19.27], [-0.02, 3.77, 7.47], [-1.61, 1.26, 8.36], [-1.6, 3.77, 10.14], [-3.19, 1.26, 11.09], [-0.0, 3.77, 12.91], [-1.59, 1.26, 13.83], [-1.58, 3.76, 15.65], [-3.16, 1.25, 16.63], [-22.27, 3.76, 18.36], [-1.63, 1.25, 19.43], [-19.11, 3.77, 7.47], [-20.7, 1.26, 8.36], [-20.7, 3.77, 10.14], [-0.01, 1.26, 11.09], [-19.1, 3.77, 12.91], [-20.69, 1.26, 13.83], [-20.68, 3.76, 15.65], [-22.28, 1.25, 16.64], [-19.09, 3.76, 18.39], [-20.63, 1.25, 19.43], [-15.59, 1.25, 30.93], [-17.82, 3.76, 30.4], [-15.59, 3.76, 28.44], [-17.82, 1.25, 27.72], [-15.6, 3.76, 24.98], [-17.78, 1.25, 24.22], [-15.62, 1.25, 22.17], [-17.9, 3.76, 21.75], [-20.05, 1.25, 30.93], [-22.28, 3.76, 30.4], [-20.05, 3.76, 28.44], [-22.28, 1.25, 27.72], [-20.04, 3.76, 25.01], [-22.27, 1.25, 24.38], [-20.07, 1.25, 22.41], [-22.27, 3.76, 21.75], [-2.22, 1.25, 30.93], [-4.45, 3.76, 30.4], [-2.22, 3.76, 28.44], [-4.45, 1.25, 27.72], [-2.23, 3.76, 25.01], [-4.49, 1.25, 24.22], [-2.19, 1.25, 22.41], [-4.37, 3.76, 21.75], [-6.68, 1.25, 30.93], [-8.91, 3.76, 30.4], [-6.68, 3.76, 28.44], [-8.91, 1.25, 27.72], [-6.68, 3.76, 24.98], [-8.85, 1.25, 24.29], [-6.65, 1.25, 22.17], [-8.98, 3.76, 21.74], [-11.14, 1.25, 30.93], [-13.37, 3.76, 30.4], [-11.14, 3.76, 28.44], [-13.37, 1.25, 27.72], [-11.14, 3.76, 25.02], [-13.42, 1.25, 24.28], [-11.13, 1.25, 22.47], [-13.28, 3.76, 21.74]], "relaxed_positions_A": [[-15.93, 3.77, 7.47], [-17.52, 1.26, 8.36], [-17.51, 3.77, 10.14], [-19.1, 1.26, 11.09], [-15.91, 3.77, 12.91], [-17.5, 1.26, 13.83], [-17.5, 3.77, 15.69], [-19.11, 1.26, 16.6], [-15.89, 3.77, 18.4], [-17.51, 1.25, 19.26], [-12.75, 3.77, 7.47], [-14.34, 1.26, 8.36], [-14.33, 3.77, 10.14], [-15.92, 1.26, 11.09], [-12.73, 3.77, 12.91], [-14.32, 1.26, 13.83], [-14.32, 3.77, 15.67], [-15.9, 1.26, 16.61], [-12.71, 3.77, 18.34], [-14.34, 1.25, 19.33], [-9.57, 3.77, 7.47], [-11.15, 1.26, 8.36], [-11.15, 3.77, 10.14], [-12.74, 1.26, 11.09], [-9.55, 3.77, 12.91], [-11.14, 1.26, 13.83], [-11.14, 3.77, 15.64], [-12.72, 1.26, 16.6], [-9.57, 3.77, 18.34], [-11.14, 1.25, 19.43], [-6.38, 3.77, 7.47], [-7.97, 1.26, 8.36], [-7.97, 3.77, 10.14], [-9.56, 1.26, 11.09], [-6.37, 3.77, 12.91], [-7.96, 1.26, 13.83], [-7.96, 3.77, 15.67], [-9.56, 1.26, 16.6], [-6.38, 3.77, 18.4], [-7.93, 1.25, 19.33], [-3.2, 3.77, 7.47], [-4.79, 1.26, 8.36], [-4.78, 3.77, 10.14], [-6.37, 1.26, 11.09], [-3.18, 3.77, 12.91], [-4.77, 1.26, 13.83], [-4.78, 3.77, 15.69], [-6.38, 1.26, 16.61], [-3.16, 3.77, 18.38], [-4.77, 1.25, 19.26], [-0.02, 3.77, 7.47], [-1.61, 1.26, 8.36], [-1.6, 3.77, 10.14], [-3.19, 1.26, 11.09], [0.0, 3.77, 12.91], [-1.59, 1.26, 13.83], [-1.59, 3.77, 15.65], [-3.17, 1.26, 16.6], [-22.28, 3.77, 18.32], [-1.68, 1.25, 19.4], [-19.11, 3.77, 7.47], [-20.7, 1.26, 8.36], [-20.7, 3.77, 10.14], [-0.01, 1.26, 11.09], [-19.1, 3.77, 12.91], [-20.69, 1.26, 13.83], [-20.69, 3.77, 15.65], [-22.28, 1.26, 16.6], [-19.12, 3.77, 18.38], [-20.6, 1.25, 19.4], [-15.59, 1.25, 30.94], [-17.82, 3.76, 30.41], [-15.59, 3.76, 28.45], [-17.82, 1.25, 27.73], [-15.59, 3.76, 24.96], [-17.78, 1.25, 24.2], [-15.57, 1.25, 22.17], [-17.91, 3.76, 21.71], [-20.05, 1.25, 30.94], [-22.28, 3.76, 30.41], [-20.05, 3.76, 28.45], [-22.28, 1.25, 27.73], [-20.05, 3.76, 24.98], [-22.28, 1.25, 24.43], [-20.1, 1.25, 22.37], [-22.28, 3.76, 21.7], [-2.22, 1.25, 30.94], [-4.45, 3.76, 30.41], [-2.22, 3.76, 28.45], [-4.45, 1.25, 27.73], [-2.23, 3.76, 24.98], [-4.49, 1.25, 24.2], [-2.17, 1.25, 22.38], [-4.36, 3.76, 21.71], [-6.68, 1.25, 30.94], [-8.91, 3.76, 30.41], [-6.68, 3.76, 28.45], [-8.91, 1.25, 27.73], [-6.68, 3.76, 24.96], [-8.88, 1.25, 24.33], [-6.7, 1.25, 22.17], [-9.01, 3.76, 21.7], [-11.13, 1.25, 30.94], [-13.36, 3.76, 30.41], [-11.13, 3.76, 28.45], [-13.36, 1.25, 27.73], [-11.14, 3.76, 25.0], [-13.4, 1.25, 24.33], [-11.14, 1.25, 22.44], [-13.27, 3.76, 21.7]], "largest_force_eV_per_A": 0.027}, "run_times": ["structure search with the learned potential PET-MAD and D3 (110 atoms): 143 s on 16 vCPUs (Intel Xeon).", "r²SCAN+rVV10 relaxation of a slab in our DFT code, 2 runs (70 to 110 atoms): 556 to 1,133 s each on 16 vCPUs (Intel Xeon).", "r²SCAN+rVV10 single point of a slab in our DFT code, 2 runs (70 to 110 atoms): 191 to 642 s each on 16 vCPUs (Intel Xeon).", "r²SCAN+rVV10 relaxation of a slab in our DFT code (40 atoms): 209 s on 16 vCPUs (Intel Xeon).", "r²SCAN+rVV10 single point of a slab in our DFT code (40 atoms): 144 s on 16 vCPUs (Intel Xeon)."]}